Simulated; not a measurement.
{"formula": "ZrAuIn", "space_group": "F-43m", "property": "point defect", "of": {"defect": "C on In's site"}, "method": {"name": "HSE06 supercell at one k-point, with the atoms held where r²SCAN left them after a search in PBEsol, and corrected for its size", "program": "VASP 6.6.1, with our DFT code for the band gap and the permittivities, and pydefect 0.10.1 for the correction"}, "notes": ["Only the nearest neighbours are listed, so longer bonds may be left out.", "The remaining notes are on the crystal's structure and ground state.", "In an intermetallic compound, boride, carbide or silicide of a transition metal, the gap in r²SCAN can be too wide as well as too narrow.", "With spin–orbit coupling a gap in r²SCAN is usually too narrow, so it needn't be nearer the real one than the gap without."], "caution": "Some of these results are doubtful; see the notes after them.", "values": {"host_band_gap_eV": 0.68, "stable_charges": [1, 0, -1, -2], "transition_levels": [{"charges": "+1/0", "above_valence_band_eV": 0.25, "below_conduction_band_eV": 0.43}, {"charges": "0/-1", "above_valence_band_eV": 0.34, "below_conduction_band_eV": 0.34}, {"charges": "-1/-2", "above_valence_band_eV": 0.57, "below_conduction_band_eV": 0.11}]}, "structure": {"cell": {"a": 6.467}, "sites": [["Zr", "4a", 0, 0, 0], ["Au", "4c", 0.25, 0.25, 0.25], ["In", "4b", 0.5, 0.5, 0.5]], "relaxed_in": "r²SCAN", "starting_structure": "a calculated one from the Materials Project"}, "ground_state": {"method": "r²SCAN", "program": "our DFT code", "energy_above_hull_meV_per_atom": 0, "magnetic_order": "none"}, "notes_on_the_results": {"notes": ["Charges from +1 to −3 were calculated, in a supercell of 48 atoms whose images lie 11.2 Å apart. There, at one mean-value k-point, away from Γ, VASP relaxed 19 defect structures with PBEsol, and then, with r²SCAN, the best at each charge that the defect held. A relaxation stops, often at its first step in the second functional, once it is predicted to gain under 4 meV more in the first or 8 meV in the second, and that gain is counted. One that runs out of steps may have up to 50 meV left. The size correction (after Kumagai and Oba) uses a static permittivity of 24.", "VASP then ran HSE06 on four of the defect's structures and on the perfect cell, with the atoms held. Those are the states that were stable in r²SCAN or might become so, and the hybrid hasn't tested any other charge. The valence-band top is the perfect cell's highest level, moved by r²SCAN's step from its k-point to the true top, and the gap of 0.7 eV is HSE06's by our DFT code. These values leave out spin–orbit coupling, which narrows the ground state's gap by 0.12 eV.", "As the Fermi level rises through the gap, the defect's charge goes from +1 to 0, then −1, then −2. (+1/0) lies 0.25 eV above the valence-band top and 0.43 eV below the conduction-band bottom. (0/−1) lies 0.34 eV above the valence-band top and 0.34 eV below the conduction-band bottom. (−1/−2) lies 0.57 eV above the valence-band top and 0.11 eV below the conduction-band bottom.", "Counting from the valence-band top, the study from r²SCAN's energies, in the same gap, has (+1/0) at 0.33 eV; (0/−1) at 0.40 eV; (−1/−2) at 0.59 eV.", "At a charge of +1, it has 3 Zr at 2.29 to 2.54 Å and 3 Au at 2.69 to 2.77 Å, where In had 4 Au at 2.80 Å and 6 Zr at 3.23 Å (of which 3 Zr are now 4.12 to 4.22 Å away and 1 Au is now 4.06 Å away), and lies 1.3 Å off the site. At a charge of 0, with one unpaired electron and 59% of the atoms' spin on four Zr and one Au, it has 3 Zr at 2.30 to 2.33 Å and 3 Au at 2.47 to 2.98 Å, where In had 4 Au at 2.80 Å and 6 Zr at 3.23 Å (of which 3 Zr are now 4.11 to 4.36 Å away and 1 Au is now 4.24 Å away), and lies 1.5 Å off the site. At a charge of −1, it has 3 Zr at 2.13 to 2.28 Å and 1 Au at 2.22 Å, where In had 4 Au at 2.80 Å and 6 Zr at 3.23 Å (of which 3 Zr are now 4.03 to 4.59 Å away and 3 Au are now 3.23 to 4.41 Å away), and lies 1.7 Å off the site, and one Zr atom has moved 1.1 Å towards the defect's site. At a charge of −2, with one unpaired electron and 75% of the atoms' spin on five Zr and two Au, it has 3 Zr at 2.16 to 2.22 Å and 1 Au at 2.18 Å, where In had 4 Au at 2.80 Å and 6 Zr at 3.23 Å (of which 3 Zr are now 4.06 to 4.71 Å away and 3 Au are now 3.34 to 4.53 Å away), and lies 1.9 Å off the site, and one Zr atom has moved 1.1 Å towards the defect's site.", "That near the conduction-band bottom, and at so high a charge, (−1/−2) may not lie in the gap at all, given the error of the correction for the cell's size.", "The charges 0 and −1 are stable by 0.11 eV at most, which is within this method's error, so they may not all be stable."], "on_the_method": {"known_error": "Twenty donors' levels were 0.13 eV from measured ones on average, but the eight deeper than 0.1 eV were 0.3 off and the worst 1.2."}}, "run_times": {"this_property": ["Our DFT code, r²SCAN single point (3 atoms, 5×5×5 k-mesh): 4 s on 4 vCPUs (AMD EPYC).", "Our DFT code, HSE06 single point with band energies (3 atoms, 6×6×6 k-mesh, bands at 1 k-point): 14 s on 16 vCPUs (AMD EPYC).", "Our DFT code, r²SCAN single point with band energies (3 atoms, 7×7×7 k-mesh, bands at 4 k-points): 5 s on 4 vCPUs (AMD EPYC).", "Our DFT code, r²SCAN DFPT Γ-point phonons, permittivity and Born charges with their ground state (3 atoms, 8×8×8 k-mesh, further k-points of its own for the field's response): 15 s on 4 vCPUs (Intel Xeon 6975P-C).", "pydefect, finite-size charge corrections, 21 runs: 2 s each on 4 vCPUs, summing to 42 s.", "Its runs, timed or not, include those on the perfect crystal, and the semilocal search for the defect's structures."]}}